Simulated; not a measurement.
{"formula": "SrPt2Ga2", "space_group": "P4/nmm", "property": "relaxed structure and formation energy", "method": {"name": "r²SCAN", "program": "our DFT code", "known_error": "On alloys and other crystals with few anions or none in our tests, it missed measured formation enthalpies by 0.05 eV per atom and volumes by 1.5% on average. Its competing phases and elements may have used any of our builds. Put on one zero, their energies agreed within 0.13 meV per atom in nine of ten, but about one magnetic run in fifty ended in another state."}, "notes": ["A learned potential took the relaxation's first steps, and DFT finished it. No distortion of lower symmetry was looked for, except any that an order of spins or orbitals brings, so the crystal may be unstable against one.", "The values with spin–orbit coupling rest on a further run, with no atom moved. All the others leave it out. In our tests on six compounds, our DFT code and VASP differed by 0.01 eV per atom on average in the coupling's effect on the formation energy.", "The hull is built from a list of measured and predicted phases of these elements, in the same method. Most of those were relaxed by a learned potential and then loosely by DFT, which in a few left the potential's cell as it was.", "In our tests the cohesive energies of 22 transition metals missed by 0.4 eV per atom on average, and a compound carries its elements' errors in proportion.", "The states at the Fermi level are averaged over about 0.1 eV.", "A label such as Pt1 counts that element's sites, in the structure's order.", "The formation energy is relative to fcc Sr (ferromagnetic in r²SCAN, unlike the real metal; the moments lower that metal by about 8 meV per Sr atom), fcc Pt and α-Ga."], "caution": "Some of these results are doubtful; see the notes after them.", "structure": {"origin_choice": 2, "cell": {"a": 4.42, "c": 10.131}, "sites": [["Sr", "2c", 0.25, 0.25, 0.2465], ["Pt", "2a", 0.75, 0.25, 0], ["Pt", "2c", 0.25, 0.25, 0.6278], ["Ga", "2b", 0.75, 0.25, 0.5], ["Ga", "2c", 0.25, 0.25, 0.877]], "relaxed_in": "r²SCAN", "before_relaxation": {"source": "a calculated one from the Alexandria database", "space_group": "P4/nmm", "origin_choice": 2, "cell": {"a": 4.458, "c": 10.228}, "sites": [["Sr", "2c", 0.25, 0.25, 0.2455], ["Pt", "2a", 0.75, 0.25, 0], ["Pt", "2c", 0.25, 0.25, 0.6282], ["Ga", "2b", 0.75, 0.25, 0.5], ["Ga", "2c", 0.25, 0.25, 0.8768]]}}, "values": {"formation_energy_eV_per_atom": -0.935, "energy_above_hull_meV_per_atom": 0, "cohesive_energy_eV_per_atom": 4.7, "band_gap_eV": 0.0, "states_at_fermi_level_per_eV_per_atom": 0.48, "unenhanced_sommerfeld_coefficient_mJ_per_K2_per_mol_of_atoms": 1.13, "density_g_per_cm3": 10.36, "volume_Å3_per_atom": 19.79, "magnetic_order": "none", "formation_energy_with_spin_orbit_eV_per_atom": -0.907, "band_gap_with_spin_orbit_eV": 0.0, "states_at_fermi_level_with_spin_orbit_per_eV_per_atom": 0.46, "dimensions_of_bonding": 3, "is_polar": false, "nearest_neighbours_Å": {"Pt–Ga": 2.52, "Sr–Pt": 3.33}, "neighbours": {"Sr": "8 Pt (4 at 3.33 and 4 at 3.37 Å) and 8 Ga (4 at 3.37 and 4 at 3.39 Å)", "Pt1": "4 Ga at 2.54 Å, 4 Pt at 3.13 Å and 4 Sr at 3.33 Å [distorted cuboctahedron]", "Pt2": "5 Ga (1 at 2.52 and 4 at 2.56 Å) and 4 Sr at 3.37 Å", "Ga1": "4 Pt at 2.56 Å, 4 Ga at 3.13 Å and 4 Sr at 3.39 Å", "Ga2": "5 Pt (1 at 2.52 and 4 at 2.54 Å) and 4 Sr at 3.37 Å"}, "lowest_mixture_of_other_formulas": [{"formula": "SrPt3Ga2", "space_group": "P6/mmm", "share_of_atoms": 0.48, "formation_energy_eV_per_atom": -0.947, "structure_is_by_analogy": true}, {"formula": "Sr2Pt3Ga5", "space_group": "Ibam", "share_of_atoms": 0.4, "formation_energy_eV_per_atom": -0.857, "structure_is_from": "Alexandria"}, {"formula": "SrPtGa", "space_group": "P2_13", "share_of_atoms": 0.12, "formation_energy_eV_per_atom": -0.92, "structure_is_from": "Alexandria"}], "energy_above_that_mixture_meV_per_atom": -28}, "notes_on_the_results": {"notes": ["In a separate calculation of its elastic constants at 0 K, a strain lowered the structure's energy, so it came out mechanically unstable. These values are for it undistorted.", "Another structure of this formula, one built by analogy with a form of BaPt₂Ga₂, in space group P2_1/c, lies 24 meV per atom above the crystal.", "The relaxed crystal is itself among the listed phases, one from Alexandria.", "No lower state came from starting with parallel or opposed spins."]}, "run_times": {"relaxation_and_ground_state": ["The learned potential PET-MAD, first guess at the structure, which DFT may not use (10 atoms): 10 s on 4 vCPUs (AMD EPYC).", "Our DFT code, r²SCAN single point, 9 runs (10 atoms): from 8 s (200 k-points, light settings) to 25 s (192 k-points, spin-polarised, light settings) on 4 vCPUs (AMD EPYC), summing to 2.5 min.", "Our DFT code, r²SCAN single point, 3 runs (20 atoms, spin-polarised, light settings): from 13 s (98 k-points) to 19 s (96 k-points) on 16 vCPUs (AMD EPYC), summing to 47 s.", "Our DFT code, r²SCAN relaxation, 2 runs (10 atoms, 5 steps): 10 s (196 k-points) and 10 s (432 k-points) on 16 vCPUs (AMD EPYC).", "Our DFT code, r²SCAN single point with band energies (10 atoms, 256 k-points, bands at 115 k-points): 13 s on 16 vCPUs (AMD EPYC).", "Our DFT code, r²SCAN single point with density of states (10 atoms, 147 k-points, 1,176-point k-mesh for the density of states): 10 s on 16 vCPUs (AMD EPYC).", "Our DFT code, r²SCAN+SOC single point with density of states (10 atoms, 147 k-points, 1,176-point k-mesh for the density of states): 26 s on 16 vCPUs (AMD EPYC).", "Together these used 42 vCPU-minutes."]}}